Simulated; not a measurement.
{"formula": "Ca3La2Mg4", "space_group": "P-3m1", "property": "Bader charges", "method": {"name": "r²SCAN, with Bader's analysis of the density", "program": "our DFT code", "known_error": "In our tests on over 100 crystals, our DFT code's and VASP's mean charges of an element differed by 0.01 e in the median, and by about 0.3 e at most, in perchlorates, where our DFT code's match a calculation with all the electrons."}, "notes": ["Sites are numbered by element in the order of the structure's list, and are given only where an element's atoms differ by 0.05 e or more.", "A Bader charge is not an oxidation state: in a salt it's usually smaller, and in an alloy it also counts how the atoms share the space.", "Our own script averages the atoms' charges, and gives any maximum of the density on a bond between two like atoms of a non-metal or metalloid to those atoms.", "Electrons between the atoms, as in an electride, count as an atom's unless the density has a maximum there."], "caution": "The crystal's structure or ground state is in some doubt; see the notes after the results.", "structure": {"cell": {"a": 5.67, "c": 10.609}, "sites": [["Ca", "1a", 0, 0, 0], ["Ca", "2d", "1/3", "2/3", 0.4253], ["La", "2d", "1/3", "2/3", 0.7965], ["Mg", "2c", 0, 0, 0.3421], ["Mg", "2d", "1/3", "2/3", 0.1085]], "relaxed_in": "r²SCAN", "starting_structure": "a calculated one from the Alexandria database"}, "values": {"mean_charges_e": {"Ca": 1.17, "La": 0.42, "Mg": -1.09}, "charges_of_unlike_sites_e": {"Ca1": 1.24, "Ca2": 1.14, "Mg1": -1.21, "Mg2": -0.96}, "mean_basin_volumes_Å3": {"Ca": 18.9, "La": 38.7, "Mg": 40.3}}, "ground_state": {"method": "r²SCAN", "program": "our DFT code", "energy_above_hull_meV_per_atom": 49, "magnetic_order": "ferromagnetic", "kind_of_order_is_decided_in_this_method": false}, "notes_on_the_results": {"notes": ["The remaining notes are on the crystal's structure and ground state.", "The magnetic order is undecided, since a rougher run with opposed spins, which are slight within the atomic spheres, ended near or below parallel spins and wasn't followed up. DFT often gives a metal weak moments that the real one lacks, so this one's may not be real."]}, "run_times": {"this_property": ["Our DFT code, r²SCAN single point with Bader charges (9 atoms, 375 k-points, spin-polarised): 27 s on 16 vCPUs (AMD EPYC)."]}}